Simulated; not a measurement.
{"formula": "InAsSe3", "space_group": "C2/m", "property": "Seebeck coefficient against doping and temperature", "of": {"carriers": "electrons"}, "method": {"name": "Boltzmann equation at a constant relaxation time, on HSE06's bands with spin–orbit coupling, as our own script fitted them to its levels and r²SCAN's", "program": "The DFT code and BoltzTraP2 26.3.1", "known_error": "In our tests on 16 doped crystals with gaps under 1 eV in r²SCAN, it missed 66 measured coefficients by 20 μV/K in the median, and nine in ten by under 70. Our checks add no k-points between the lines that a note describes, so a value can occasionally be off by several times what they show, above all where many bands cross near an edge, as in a supercell."}, "notes": ["Each mass is that of one parabolic band with as many electrons and the same conductivity or Seebeck coefficient. Those are of the electrons alone, and count the undoped crystal's own among them.", "While one sign of carrier conducts, the coefficient depends on how the relaxation time changes with energy, and not on its length. The second set of values has scattering in proportion to the density of states, which in doped crystals missed measurements by more, nearly always falling short, and sometimes had the wrong sign.", "The highest power factor is sought among the dopings of 10¹⁷ to 10²¹ per cm³ that give the coefficient the carriers' own sign, and leave the Fermi level within 0.5 eV of the gap.", "Doping only moves the Fermi level in the static crystal's bands, which is crude at 10²¹ per cm³. Phonon drag and polarons are left out, and whether the crystal can be so doped or so heated isn't calculated."], "caution": "Some of these results are doubtful; see the notes after them.", "values": {"net_doping_per_cm3": [1e+18, 1e+19, 1e+20, 1e+21], "seebeck_coefficient_microvolt_per_K": {"300 K": [-420, -228, -79, null], "600 K": [-513, -317, -140, null], "900 K": [-431, -367, -183, null]}, "seebeck_coefficient_with_scattering_by_density_of_states_microvolt_per_K": {"300 K": [-375, -184, -45, null], "600 K": [-459, -264, -94, null], "900 K": [-462, -316, -136, null]}, "seebeck_coefficient_by_axis_microvolt_per_K": {"best conducting": {"300 K": [-421, -229, -82, null], "600 K": [-518, -323, -148, null], "900 K": [-409, -376, -193, null]}, "second": {"300 K": [-417, -224, -72, null], "600 K": [-499, -302, -118, null], "900 K": [-512, -340, -146, null]}, "third": {"300 K": [-420, -226, -70, null], "600 K": [-495, -298, null, null], "900 K": [null, null, null, null]}}, "conductivity_over_relaxation_time_1e18_per_ohm_m_s": {"300 K": [0.1, 1.0, 9.6, null], "600 K": [0.098, 0.97, 9.2, null], "900 K": [0.13, 0.91, 8.7, null]}, "conductivity_over_relaxation_time_by_axis_1e18_per_ohm_m_s": {"best conducting": {"300 K": [0.22, 2.2, 21, null], "600 K": [0.22, 2.2, 21, null], "900 K": [0.31, 2.1, 20, null]}, "second": {"300 K": [0.08, 0.79, 7.0, null], "600 K": [0.071, 0.7, 6.2, null], "900 K": [0.078, 0.59, 5.2, null]}, "third": {"300 K": [0.0064, 0.064, 0.56, null], "600 K": [0.0057, 0.056, null, null], "900 K": [null, null, null, null]}}, "undoped_seebeck_coefficient_microvolt_per_K": {"600 K": -312, "900 K": -229}, "undoped_seebeck_coefficient_with_scattering_by_density_of_states_microvolt_per_K": {"600 K": -653, "900 K": -438}, "undoped_seebeck_coefficient_by_axis_microvolt_per_K": {"best conducting": {"600 K": -197, "900 K": -161}, "second": {"600 K": -815, "900 K": -565}, "third": {"600 K": null, "900 K": null}}, "undoped_conductivity_over_relaxation_time_1e18_per_ohm_m_s": {"600 K": 0.0031, "900 K": 0.08}, "undoped_conductivity_over_relaxation_time_by_axis_1e18_per_ohm_m_s": {"best conducting": {"600 K": 0.0076, "900 K": 0.2}, "second": {"600 K": 0.0016, "900 K": 0.038}, "third": {"600 K": null, "900 K": null}}, "undoped_carriers_of_each_sign_per_cm3": {"600 K": 2.3e+16, "900 K": 6.3e+17}, "fermi_level_above_the_conduction_band_bottom_eV": {"300 K": [-0.06, 0.0, 0.13, null], "600 K": [-0.18, -0.06, 0.11, null], "900 K": [-0.3, -0.14, 0.07, null]}, "conductivity_mass_in_electron_masses": {"300 K": [0.27, 0.27, 0.29, null], "600 K": [0.29, 0.29, 0.31, null], "900 K": [0.31, 0.31, 0.33, null]}, "seebeck_mass_in_electron_masses": {"300 K": [0.56, 0.57, 0.59, null], "600 K": [0.58, 0.58, 0.6, null], "900 K": [0.59, 0.59, 0.59, null]}, "highest_power_factor_over_relaxation_time_1e10_W_per_m_K2_s": {"300 K": 6.6, "600 K": 18, "900 K": 30}, "doping_at_that_power_factor_per_cm3": {"300 K": 4e+19, "600 K": 1e+20, "900 K": 2e+20}, "seebeck_coefficient_at_that_power_factor_microvolt_per_K": {"300 K": -126, "600 K": -138, "900 K": -152}, "gap_of_these_bands_eV": 0.87}, "structure": {"cell": {"a": 16.908, "b": 3.679, "c": 10.614, "beta": 117.26}, "sites": [["In", "4i", 0.1568, 0, 0.3894], ["As", "4i", 0.441, 0, 0.2337], ["Se", "4i", 0.1451, 0, 0.9233], ["Se", "4i", 0.3182, 0, 0.4097], ["Se", "4i", 0.4313, 0, 0.8148]], "relaxed_in": "r²SCAN+rVV10", "starting_structure": "a calculated one from the Alexandria database"}, "ground_state": {"method": "r²SCAN+rVV10", "program": "dft", "energy_above_hull_meV_per_atom": 102, "magnetic_order": "none"}, "notes_on_the_results": {"notes": ["The bands are r²SCAN's, corrected by a fit to HSE06's own levels at 41 k-points. Near the edges the fit misses a point that is left out of it by about 1 meV, on average.", "The bands have a gap of 0.87 eV, against a gap of 0.43 eV in r²SCAN with spin–orbit coupling.", "Within 0.3 eV of their bottom, the conduction bands have minima at the zone-boundary point k = (1, 0, −0.5) (one valley). Here k is in the reciprocal axes of the conventional cell. Valleys with a barrier of under 15 meV between them count as one. Where two bands cross, the interpolation can make the crossing look like a valley.", "The sums count the calculated bands' states within 1.2 eV of the band edges, with BoltzTraP2's limit on the Fermi function's argument (fd._FD_XMAX) set to 60. For the second set, our script finds the mean squared velocity at each energy in bins of 0.005 meV, on up to eight randomly shifted k-meshes.", "BoltzTraP2 interpolated the bands from 1,865 k-points that symmetry leaves distinct, and misses further points near the edges by about 1 meV. The crystal's lattice planes lie up to 9.4 Å apart, so each k-point near a band edge was put on a line of 16 across the zone, at right angles to those planes. As a check, the sums were repeated with lines of half as many, and with a Fourier series that is smoother from one line to the next, each time with other random shifts. That changes the given tables of Seebeck coefficients and conductivities by 4% or less, with a coefficient's size taken as at least 86 μV/K and at most 500. Any that it changes by over 5%, or doesn't give, is null, as is an axis's coefficient wherever its conductivity is. So is any mass or power factor that rests on one, or itself changes by over 10%, or whose best doping isn't settled. The values along an axis are null wherever it conducts under 2% as well as the best, since the fit's errors of a few meV can exceed the bands' own dispersion along it.", "The undoped crystal's own electrons and holes change the coefficient by 10 μV/K or more up to 10¹⁸ per cm³ at 900 K, and the second set's often at heavier doping and lower temperature too. Those values hang on the gap, and on giving electrons and holes the same relaxation time.", "The undoped values hang on the gap, and the coefficient above all on the assumption that electrons and holes have the same relaxation time. At 600 K they hold only for a perfect crystal, since a real one's defects can outnumber so few carriers. At 300 K so few carriers cross the gap that they aren't given.", "A Seebeck coefficient is also null where the Fermi level would lie over 0.5 eV beyond the gap, which wasn't calculated.", "The values without an axis are for grains of all orientations side by side. In so low a symmetry the axes are the conductivity's principal ones, which are found anew at each doping and temperature. It can conduct under 5% as well along the third as it does at best, so the coefficient there is of little use, and a few carriers of the other sign can set it.", "The remaining notes are on the crystal's structure and ground state.", "In r²SCAN+rVV10, a gap as narrow as this crystal's is often half the real one, or less."]}, "run_times": {"this_property": ["r²SCAN single point, 2 runs (10 atoms): 11 s (36 k-points) and 21 s (144 k-points) on 4 vCPUs (AMD EPYC).", "r²SCAN single point with band energies, 2 runs (10 atoms, 81 k-points): 9 s (bands at 52 k-points) and 15 s (bands at 132 k-points) on 16 vCPUs (AMD EPYC).", "r²SCAN single point with band energies, 3 runs (10 atoms, 81 k-points, bands at 10 k-points): 13 to 17 s each on 4 vCPUs (AMD EPYC), summing to 44 s.", "r²SCAN+SOC single point with band energies, 6 runs (10 atoms, 81 k-points): from 18 s (bands at 11 k-points) to 39 s (bands at 73 k-points) on 16 vCPUs, summing to 3.2 min.", "Gaussian-process model of a hybrid's correction to the bands, 3 runs: 1 to 2 s each on 4 vCPUs (Intel Xeon), summing to 5 s.", "HSE06+SOC single point with band energies, 4 runs (10 atoms, 24 k-points, light settings): from 57 s to 85 s (both of those: bands at 6 k-points) on 32 vCPUs, summing to 4.8 min.", "r²SCAN+SOC single point with band energies, 16 runs (10 atoms, 81 k-points): from 47 s to 3.9 min (both of those: bands at 98 k-points) on 16 vCPUs (Intel Xeon), summing to 22 min.", "BoltzTraP2, band interpolation and Boltzmann transport, 3 runs (10 atoms, 7 bands): from 12 s (937 irreducible k-points) to 30 s (1,865 irreducible k-points) on 4 vCPUs (AMD EPYC), summing to 67 s.", "BoltzTraP2, band interpolation and search for valleys (10 atoms, 7 bands, 297 irreducible k-points): 5 s on 4 vCPUs (AMD EPYC).", "Together these used 9.7 vCPU-hours."]}}